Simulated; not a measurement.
{"formula": "MnFe2Cl8", "space_group": "C2/m", "property": "band gap", "method": {"name": "HSE06, without phonons or spin–orbit coupling", "program": "dft", "known_error": "In our tests on 44 magnetic insulators of 3d metals, HSE06 missed the measured gap, mostly an edge of absorption, by 0.7 eV on average, and was usually too wide."}, "notes": ["Whether the gap is direct is judged in the zone of the magnetic cell, which is twice as large as the crystal's primitive cell and folds its bands.", "Excitations within a partly filled d shell can absorb light far below this gap.", "The remaining notes are on the crystal's structure and ground state.", "r²SCAN+U+rVV10 can choose the wrong magnetic order, or give one to a crystal that really has none."], "caution": "The crystal's structure or ground state is in some doubt; see the notes after the results.", "structure": {"cell": {"a": 12.679, "b": 7.42, "c": 6.017, "beta": 93.77}, "sites": [["Mn", "2a", 0, 0, 0], ["Fe", "4i", 0.1768, 0, 0.6258], ["Cl", "4i", 0.1677, 0, 0.2545], ["Cl", "4i", 0.3408, 0, 0.7394], ["Cl", "8j", 0.0864, 0.231, 0.7609]], "relaxed_in": "r²SCAN+U+rVV10 (U = 1.7 eV on Mn and 2.5 eV on Fe)", "starting_structure": "a calculated one from the Alexandria database"}, "values": {"band_gap_eV": 2.9, "gap_type": "direct", "least_direct_gap_eV": 2.9, "sizes_of_the_largest_moments_within_atomic_spheres_μB": {"Mn": 4.46, "Fe": 3.88, "Cl": 0.2}}, "ground_state": {"method": "r²SCAN+U+rVV10", "program": "dft", "energy_above_hull_meV_per_atom": 52, "band_gap_eV": 2.12, "magnetic_order": "antiferromagnetic"}, "notes_on_the_results": {"notes": ["The remaining notes are on the crystal's structure and ground state.", "The crystal's relaxation moved far from the starting structure."]}, "run_times": {"this_property": ["HSE06 single point with band energies (22 atoms, 18 k-points, bands at 6 k-points, spin-polarised): 40 s on 32 vCPUs (AMD EPYC)."]}}